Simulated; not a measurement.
{"material": "amorphous La₅₀Ta₅₀ oxide", "nominal_atomic_percent": {"La": 16.67, "O": 66.67, "Ta": 16.67}, "how_its_cells_were_made": "The learned potential PET-MAD-S 1.6 cooled 6 melts of about 102 atoms (starting temperature 4000 to 4400 K) at 87 to 97 K/ps, with its pressure corrected to DFT's, to 45% of their starting temperature, and then to 300 K in a few ps. VASP, in r²SCAN+rVV10 without spin, then relaxed each glass's atoms and volume at 0 K. Springs kept the hot anions from pairing. So fast a quench leaves more disorder than a real glass has, and the composition may really crystallise or unmix.", "cell": "Number 6 of 6. One cell's values scatter about the glass's.", "atoms_in_the_cell": {"La": 17, "O": 68, "Ta": 17}, "structure": {"method": "A learned potential's quench, last relaxed in r²SCAN+rVV10 by our DFT code.", "cubic_cell_side_angstrom": 11.374, "positions_angstrom": {"La": [[6.58, 7.74, 1.53], [2.43, 7.32, 1.06], [10.29, 0.35, 6.18], [6.65, 3.48, 2.06], [1.4, 3.83, 6.22], [5.28, 11.09, 0.55], [6.06, 10.38, 7.06], [7.94, 5.73, 9.09], [7.76, 3.24, 6.33], [1.8, 0.52, 8.75], [4.38, 1.61, 4.52], [3.6, 6.74, 6.76], [7.48, 6.64, 4.94], [10.09, 9.08, 3.1], [1.58, 3.59, 1.39], [10.06, 0.9, 1.17], [0.44, 6.48, 8.92]], "O": [[11.1, 11.14, 4.0], [5.97, 5.8, 2.56], [11.0, 1.61, 8.22], [11.16, 4.33, 8.07], [2.33, 5.12, 8.16], [6.22, 1.67, 8.98], [4.97, 3.75, 3.74], [9.72, 6.88, 7.79], [4.02, 0.4, 7.74], [0.48, 2.88, 10.64], [3.04, 8.85, 5.48], [11.26, 9.97, 1.24], [5.0, 8.21, 7.95], [7.4, 5.33, 6.88], [5.93, 10.0, 9.58], [6.81, 1.49, 0.3], [10.48, 4.46, 1.85], [5.12, 4.11, 8.66], [1.11, 10.68, 6.79], [8.37, 10.49, 8.15], [8.18, 4.4, 4.1], [0.93, 1.62, 5.57], [2.69, 5.46, 4.83], [9.66, 2.48, 5.2], [9.41, 10.59, 10.77], [8.35, 8.21, 9.44], [10.85, 9.26, 8.73], [3.05, 5.34, 2.13], [10.43, 9.2, 6.12], [7.58, 8.77, 3.57], [3.68, 6.47, 9.91], [0.83, 8.46, 4.27], [0.51, 11.34, 10.58], [5.41, 9.82, 2.53], [3.65, 2.97, 6.37], [7.63, 8.42, 6.59], [2.78, 9.74, 1.96], [7.03, 4.12, 10.98], [5.94, 1.74, 6.38], [9.88, 6.96, 4.41], [5.18, 6.39, 5.13], [4.45, 8.67, 0.12], [6.34, 6.98, 10.44], [9.9, 5.08, 10.43], [7.79, 11.16, 5.29], [2.42, 2.52, 3.49], [5.19, 10.36, 4.86], [10.65, 7.68, 10.97], [0.78, 6.75, 6.16], [11.2, 2.23, 2.93], [1.39, 0.86, 1.67], [3.88, 7.66, 3.15], [3.17, 0.1, 10.93], [11.35, 4.6, 4.36], [1.9, 8.2, 7.82], [8.5, 3.34, 8.63], [6.11, 0.98, 2.99], [8.6, 11.0, 2.58], [7.21, 9.71, 0.41], [8.71, 2.54, 2.32], [0.98, 5.73, 0.0], [1.58, 9.05, 10.84], [8.9, 6.87, 1.4], [3.48, 3.84, 11.29], [3.0, 2.6, 8.91], [0.28, 6.87, 2.31], [9.25, 2.05, 10.61], [2.74, 11.19, 4.0]], "Ta": [[9.24, 8.65, 7.51], [7.42, 2.5, 10.21], [11.02, 9.47, 10.59], [4.65, 2.17, 7.8], [7.07, 10.72, 3.62], [4.25, 5.52, 3.63], [3.8, 9.49, 3.72], [1.19, 1.03, 3.79], [0.27, 6.53, 4.3], [7.82, 9.86, 9.99], [1.2, 8.91, 6.22], [1.83, 10.74, 0.63], [10.54, 3.06, 9.35], [9.81, 3.48, 3.56], [4.91, 7.93, 9.84], [10.43, 5.98, 0.72], [3.51, 4.41, 9.56]]}}, "density": {"method": "The volume that VASP's r²SCAN+rVV10 gave after the learned potential's quench.", "known_error": "It was 4% from the measured density (root mean square) in 45 oxide glasses and dense films.", "g_per_cm3": 7.36}, "thermal_conductivity": {"method": "Calculated by the harmonic theory of Allen and Feldman, in r²SCAN+rVV10 without spin, by our plane-wave PAW DFT code. That relaxed the cell's atoms again at its volume, to 0.003 eV/Å, and found its force constants by perturbation theory, at 500 eV and Γ. They were interpolated to 4×4×4 wavevectors, with the long-ranged forces of the Born charges. A mode's diffusivity sums its couplings to the others by the heat flux, and we gave that sum's delta function a Gaussian's standard deviation of 0.94 meV, which is four spacings of the lower half of the modes. The modes have Bose–Einstein statistics, and the structure is frozen at every temperature. Anharmonicity, the long free paths of sound waves, any electrons' heat and a film's interfaces are left out.", "known_error": "It usually reads low, and it failed its check on films. For about 55 bulk oxide glasses at room temperature, it gave a median 0.8 of the measured value, and 0.65 to 1.1 for eight in ten. About a quarter of those were measured as diffusivities, which we multiplied by our own heat capacities. For 19 oxide and nitride films the median was 0.8 too, but that range was 0.5 to 1.6, and it predicted the changes between one laboratory's films no better than assuming none. In–Zn and In–Ga–Zn oxides read 0.45 to 0.75, and no oxide of Hf or Zr could be checked. Other temperatures are nearly unchecked, and the cold values can be much lower still, as Si₃N₄'s was at 100 K.", "cautions": ["Some of these results are doubtful; see the notes after them."], "at_300_k_w_per_m_k": 0.738, "along_x_y_and_z_at_300_k_w_per_m_k": [0.767, 0.718, 0.728], "by_temperature_w_per_m_k": {"100 K": 0.418, "150 K": 0.542, "200 K": 0.63, "250 K": 0.693, "300 K": 0.738, "400 K": 0.794, "500 K": 0.825, "600 K": 0.844}, "notes_on_the_results": {"cautions": ["In this cell, some interpolated modes away from Γ are imaginary, and are left out.", "In this cell, halving or doubling the Gaussian changes the value at 100 K by 10%."]}}, "dielectric_response": {"method": "Perturbation theory in r²SCAN+rVV10 by our DFT code, on a shifted 2×2×2 mesh, with the ions' part from the harmonic modes at Γ. One soft mode can dominate that part in a cell.", "known_error": "These weren't themselves checked against measurements. In 356 oxide cells both constants were a median 2% above those of a method in VASP, whose static constant erred by about 25% against measured oxides. That one was 1.6 to 1.8 times too high for five of nine films with much La or Zr, and only 0.4 to 0.6 of the four highest measured constants, those of Nb₂O₅, SrTa₂O₆, LaLuO₃ and a bismuth borate.", "electronic_dielectric_constant": 4.3, "static_dielectric_constant": 25.2, "mean_born_charges_e": {"La": 4.34, "O": -2.51, "Ta": 5.72}}, "run_times": ["r²SCAN+rVV10 relaxation, perturbation theory with a field and Allen–Feldman sums in our DFT code (102 atoms): 754 s on 16 vCPUs (AMD EPYC)."]}